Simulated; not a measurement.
{"formula": "Sc4BBr6", "space_group": "Pbam", "property": "band gap", "method": {"name": "HSE06, without phonons or spin–orbit coupling", "program": "dft", "known_error": "In our tests HSE06 closed several narrow gaps, of up to 0.3 eV, and an optical one of 0.75 eV. A zero can also be false where the real crystal has a lower symmetry."}, "notes": ["The calculation keeps the crystal's symmetry, so it could miss a gap that needs orbitals or charges to order, or atoms to pair."], "structure": {"cell": {"a": 12.322, "b": 12.694, "c": 3.703}, "sites": [["Sc", "4g", 0.1245, 0.1401, 0], ["Sc", "4h", 0.0984, 0.9176, 0.5], ["B", "2a", 0, 0, 0], ["Br", "4g", 0.2263, 0.8132, 0], ["Br", "4h", 0.0243, 0.2623, 0.5], ["Br", "4h", 0.2363, 0.5624, 0.5]], "relaxed_in": "r²SCAN+rVV10", "starting_structure": "a guess, made by putting other elements into another crystal's structure, and relaxing or resizing it with learned potentials"}, "values": {"band_gap_eV": 0.0}, "ground_state": {"method": "r²SCAN+rVV10", "program": "dft", "energy_above_hull_meV_per_atom": 5, "band_gap_eV": 0.0, "magnetic_order": "none"}, "notes_on_the_results": {"notes": ["The remaining notes are on the crystal's structure and ground state.", "The ground state's Fermi level lies about 0.3 eV above a gap of about 0.4 eV, with 2 electrons between them for every 22 atoms."]}, "run_times": {"this_property": ["HSE06 single point with band energies (22 atoms, 32 k-points, bands at 5 k-points): 36 s on 32 vCPUs (AMD EPYC)."]}}